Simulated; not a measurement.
{"formula": "KNa2LiFe2Ti2Si8O24", "space_group": "Cc", "property": "magnetic ground state among collinear orders", "method": {"name": "r²SCAN+U (U = 2.5 eV on Fe and 1.4 eV on Ti)", "program": "dft", "known_error": "On oxides and halides with a U in our tests, it told rightly whether a magnet has a net moment or is an antiferromagnet in 158 of 184, missed measured ordered moments by 0.3 μB on average, and gave an order to 10 of 11 that really have none. Its competing phases and elements may have used any of our builds. Put on one zero, their energies agreed within 0.13 meV per atom in nine of ten, but about one magnetic run in fifty ended in another state."}, "notes": ["The moments are spins alone, and a site's is that within a sphere whose radius is about 0.4 of its atom's shortest bond.", "A label such as Fe1 counts that element's sites, in the structure's order.", "In our tests on oxides, the gap in r²SCAN with a U missed measured ones by 0.5 eV on average, and was about as often too wide as too narrow."], "caution": "Some of these results are doubtful; see the notes after them.", "values": {"magnetic_order": "ferromagnetic", "kind_of_order_is_decided_in_this_method": false, "net_moment_μB_per_formula_unit": 8.0, "magnetisation_T": 0.2, "site_moments_μB": {"Fe1": 3.4, "Fe2": 3.4, "O6": 0.05, "O20": 0.05}, "list_of_orders": [{"order": "parallel spins", "energy_meV_per_magnetic_atom": 0}, {"order": "spins opposed in all of the Fe1–Fe2 pairs at 5.06 Å, none of the Fe1–Fe1 pairs at 5.21 Å and none of the Fe1–Fe2 pairs at 5.29 Å", "energy_meV_per_magnetic_atom": 0.1}, {"order": "spins opposed in half of the Fe1–Fe2 pairs at 5.06 Å, none of the Fe1–Fe1 pairs at 5.21 Å and half of the Fe1–Fe2 pairs at 5.29 Å", "energy_meV_per_magnetic_atom": 0.1}]}, "structure": {"cell": {"a": 16.48, "b": 12.517, "c": 9.996, "beta": 115.67}, "sites": [["K", "4a", 0.0001, 0.0801, -0.0001], ["Na", "4a", 0.2348, 0.2001, 0.4423], ["Na", "4a", 0.2599, 0.2983, 0.0469], ["Li", "4a", 0.496, 0.0651, 0.9909], ["Fe", "4a", 0.0885, 0.4407, 0.8651], ["Fe", "4a", 0.338, 0.1823, 0.8486], ["Ti", "4a", 0.1568, 0.3254, 0.6479], ["Ti", "4a", 0.4114, 0.052, 0.6358], ["Si", "4a", 0.0221, 0.2297, 0.3353], ["Si", "4a", 0.1052, 0.3502, 0.1708], ["Si", "4a", 0.143, 0.0955, 0.808], ["Si", "4a", 0.2294, 0.0264, 0.1402], ["Si", "4a", 0.2706, 0.4757, 0.3599], ["Si", "4a", 0.3534, 0.407, 0.6893], ["Si", "4a", 0.3936, 0.148, 0.3333], ["Si", "4a", 0.475, 0.2732, 0.1656], ["O", "4a", 0.0351, 0.1166, 0.7238], ["O", "4a", 0.0425, 0.4493, 0.178], ["O", "4a", 0.0438, 0.3243, 0.6773], ["O", "4a", 0.073, 0.2405, 0.2249], ["O", "4a", 0.104, 0.2135, 0.4993], ["O", "4a", 0.1106, 0.3301, 0.0182], ["O", "4a", 0.1284, 0.432, 0.5267], ["O", "4a", 0.1592, 0.0515, 0.9711], ["O", "4a", 0.1667, 0.0053, 0.2265], ["O", "4a", 0.2027, 0.1976, 0.816], ["O", "4a", 0.2097, 0.3682, 0.3001], ["O", "4a", 0.2097, 0.4204, 0.841], ["O", "4a", 0.2855, 0.3095, 0.6715], ["O", "4a", 0.2867, 0.1354, 0.2105], ["O", "4a", 0.2941, 0.0738, 0.6531], ["O", "4a", 0.3328, 0.4901, 0.2707], ["O", "4a", 0.3422, 0.4503, 0.5289], ["O", "4a", 0.3762, 0.051, 0.0084], ["O", "4a", 0.3911, 0.1666, 0.4915], ["O", "4a", 0.3929, 0.2902, 0.0074], ["O", "4a", 0.4308, 0.255, 0.2851], ["O", "4a", 0.4487, 0.0442, 0.3213], ["O", "4a", 0.4575, 0.1694, 0.816], ["O", "4a", 0.46, 0.3788, 0.7794]], "relaxed_in": "r²SCAN+U (U = 2.5 eV on Fe and 1.4 eV on Ti)", "starting_structure": "a measured one from the Crystallography Open Database"}, "ground_state": {"method": "r²SCAN+U", "program": "dft", "energy_above_hull_meV_per_atom": 0}, "notes_on_the_results": {"notes": ["By their coarse meshes of k-points, the list's energies can be several meV off.", "The lowest orders that were compared lie within 1 meV per magnetic atom of each other, so in this method the crystal would order only below about 10 K, if at all, unless other pairs of spins couple more strongly.", "The magnetic order is undecided, since the lowest states are too close to rank with confidence. One of them has a net moment of 4.0 μB per formula unit, and the values are for another.", "This is the lowest state found from 12 collinear starts. The list's distances and energies, per Fe, are from rougher runs with fewer k-points, on the structure relaxed from parallel spins. The list leaves out further states, from +0.1 up.", "The electrons with a U may settle in several states, and this is the lowest that a search found in this cell."]}}